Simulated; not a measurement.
{"material": "R-3m PtTe(0001) on C2/m Ni₃Sn₄(20-1)", "family": "joints between two conductors", "design": {"substrate": "Ni3Sn4", "film": "PtTe", "fit": 1}, "method": "One abrupt interface between two stoichiometric slabs in vacuum, at 0 K, with the film strained to the substrate. Each crystal was relaxed beforehand in r²SCAN+rVV10 in VASP. The learned potential PET-MAD ranked its faces and endings, and with D3 chose the arrangement, and but for a ferromagnet set the film's thinning and inner displacements and each slab's far face, which DFT holds as they are. r²SCAN+rVV10 in our DFT code (PAW, 480 eV, dipole correction) relaxed up to 6 Å on each side of the interface, and the same atoms of each slab alone, for up to three pairs of endings. The values are those of the pair with the highest work of separation less what its two cuts cost in the potential.", "check_against_measurements": {"summary": "The works were compared with published values for 30 pairs. The 6 pairs of solid elements, whose values rest on estimated surface energies, were 0.27 J/m² off (root mean square), but the 24 of a metal on a carbide, nitride or boride, mostly measured as liquid drops and then raised by 28% (the median by which the solid metals' calculated surface energies exceed their liquids' measured surface tensions), were 1.3 J/m² too high on average, and their differences hardly beat predicting none (1.15 against 1.26 J/m²). The work functions of 41 faces, nearly all of elements, were 0.31 eV off, and 0.11 eV too low on average. Works between other compounds, and the distance, are unchecked. About a fifth of the library was added after this comparison: most of its magnets, ordered alloys and semimetals, every crystal of over 24 atoms, and those with Pr, Nd or a noble gas.", "properties": {"work of separation": {"bar": "missed, with an error in a change of 1.18 J/m², against a bar of 0.45 and 1.44 for predicting no change", "least_change_taken_as_resolved": "1.45 J/m²"}, "contact potential": {"bar": "missed, with an error in a change of 0.41 eV, against a bar of 0.30 and 0.82 for predicting no change", "least_change_taken_as_resolved": "0.45 eV"}}}, "known_limit": "Where a line on other endings gives only their values, their warnings weren't printed. Such an ending may have a field, charge in its bands, next to no gap or rearranged atoms, as about half of those in a test of junctions did.", "warnings": ["Nothing tests whether the two crystals would react, or whether this interface could be grown. Other faces, endings or oxygen contents can give very different values."], "substrate": {"formula": "Ni3Sn4", "space_group": "C2/m", "lattice_lengths_A": [12.135, 4.041, 5.201], "face": "(20-1)", "cells_in_the_ending": 1, "outer_planes_before_relaxing": "Sn, Ni at 0.3 Å, Ni at 0.7 Å, Ni at 1.2 Å", "bare_work_function_eV": 4.43}, "film": {"formula": "PtTe", "space_group": "R-3m", "lattice_lengths_A": [3.96, 3.96, 20.328], "face": "(0001)", "cells_in_the_ending": 1, "outer_planes_before_relaxing": "Te, Pt at 1.2 Å, Pt at 2.7 Å", "bare_work_function_eV": 4.81}, "fit": "4 cells of PtTe(0001) on 2 of Ni₃Sn₄(20-1), with [1-210] along [010], in 55.6 Å² and 74 atoms; the film is strained by +2.0% and +0.3% in the plane and −1.3% along its normal", "values": {"work_of_separation_J_per_m2": 1.1, "shortest_distance_across_A": 2.54, "contact_potential_eV": 0.38}, "standard_errors": {}, "definitions": {"work_of_separation_J_per_m2": "The energy to part the interface into two relaxed slabs, with the film still strained.", "shortest_distance_across_A": "The shortest distance between an atom of the substrate and one of the film.", "contact_potential_eV": "The film's work function less the substrate's, on the bare faces that join."}, "search": ["the learned potential PET-MAD, with D3's dispersion, relaxed 48 placings of 3 pairs of endings, and has a work of separation of 1.21 J/m² for this one", "Ni₃Sn₄ ends, before relaxing and in one cell of its face, in Sn, Ni at 0.3 Å, Ni at 0.7 Å, Ni at 1.2 Å", "PtTe ends, before relaxing and in one cell of its face, in Te, Pt at 1.2 Å, Pt at 2.7 Å"], "other_endings": ["in the same DFT with Ni₃Sn₄ ending in Sn, Sn at 1.3 Å, Ni at 1.7 Å, Ni at 2.1 Å, which ranks 0.45 J/m² behind: contact potential +0.41 eV and work of separation 0.66 J/m²", "in the same DFT with Ni₃Sn₄ ending in Sn₂, Sn at 1.6 Å, Ni at 1.9 Å, Ni at 2.4 Å, which ranks 0.46 J/m² behind: contact potential +0.09 eV and work of separation 0.65 J/m²"], "bonding": "shortest distance across 2.54 Å (Te–Ni, the film's atom first); contacts within 1.17 times their covalent radii and 0.7 Å of both atoms' shortest: Te–Ni 7.2 per nm² at 2.54–2.69 Å, Te–Sn 7.2 per nm² at 2.98–3.23 Å", "structure": {"cell_A": [[4.041, 0.0, 0.0], [0.0, 13.759, 0.0], [0.0, 0.0, 38.4]], "symbols": "Sn Sn Sn Ni Ni Ni Sn Sn Sn Sn Ni Ni Ni Sn Sn Sn Sn Ni Ni Ni Sn Sn Sn Sn Ni Ni Ni Sn Sn Sn Sn Ni Ni Ni Sn Sn Sn Sn Ni Ni Ni Sn Te Pt Pt Te Te Pt Pt Te Te Pt Pt Te Te Pt Pt Te Te Pt Pt Te Te Pt Pt Te Te Pt Pt Te Te Pt Pt Te", "substrate_atoms": 42, "positions_from_the_learned_potential_A": [[2.02, 2.36, 6.99], [4.04, 4.74, 7.21], [2.02, 6.81, 8.57], [2.02, 4.16, 8.98], [2.02, 1.39, 9.33], [0.0, 5.6, 9.83], [0.0, 2.89, 9.96], [2.02, 5.07, 11.42], [2.02, 0.52, 11.69], [4.04, 2.7, 13.0], [2.02, 6.85, 13.33], [2.02, 4.15, 13.75], [2.03, 1.4, 14.17], [4.04, 5.59, 14.56], [0.03, 0.83, 15.83], [2.09, 3.25, 16.01], [0.03, 5.35, 17.62], [0.1, 2.69, 17.57], [0.07, 13.76, 18.3], [2.11, 4.08, 18.48], [2.12, 1.54, 18.64], [4.04, 9.24, 6.99], [2.02, 11.62, 7.21], [4.04, 13.69, 8.57], [0.0, 11.04, 8.98], [0.0, 8.27, 9.33], [2.02, 12.48, 9.83], [2.02, 9.77, 9.96], [0.0, 11.95, 11.42], [4.04, 7.4, 11.69], [2.02, 9.58, 13.0], [4.04, 13.73, 13.33], [0.0, 11.03, 13.75], [4.03, 8.28, 14.17], [2.02, 12.47, 14.56], [1.99, 7.71, 15.83], [3.97, 10.13, 16.01], [1.99, 12.23, 17.62], [1.92, 9.57, 17.57], [1.96, 6.87, 18.3], [3.95, 10.96, 18.49], [3.94, 8.42, 18.64], [0.99, 11.65, 31.41], [3.01, 10.53, 30.21], [0.99, 9.4, 28.74], [3.01, 8.27, 27.51], [3.15, 10.55, 24.78], [1.13, 9.41, 23.56], [1.08, 11.71, 22.14], [3.14, 10.64, 20.87], [3.01, 1.33, 31.41], [0.99, 0.21, 30.21], [3.01, 12.84, 28.74], [0.99, 11.71, 27.51], [1.04, 0.23, 24.79], [3.06, 12.86, 23.57], [2.83, 1.42, 22.09], [0.71, 0.19, 20.89], [0.99, 4.77, 31.41], [3.01, 3.65, 30.21], [0.99, 2.52, 28.74], [3.01, 1.39, 27.51], [2.86, 3.66, 24.78], [0.84, 2.53, 23.55], [0.9, 4.83, 22.15], [2.88, 3.77, 20.87], [3.01, 8.21, 31.41], [0.99, 7.09, 30.21], [3.01, 5.96, 28.74], [0.99, 4.83, 27.51], [0.93, 7.11, 24.8], [2.95, 5.98, 23.57], [3.19, 8.3, 22.11], [1.27, 7.08, 20.9]], "relaxed_positions_A": [[2.02, 2.36, 6.99], [4.04, 4.74, 7.21], [2.02, 6.81, 8.57], [2.02, 4.16, 8.98], [2.02, 1.39, 9.33], [0.0, 5.6, 9.83], [0.0, 2.89, 9.96], [2.02, 5.07, 11.42], [2.02, 0.52, 11.69], [4.04, 2.7, 13.0], [2.02, 6.85, 13.33], [2.02, 4.15, 13.75], [2.03, 1.42, 14.15], [4.03, 5.61, 14.58], [0.04, 0.86, 15.83], [2.11, 3.26, 16.03], [0.04, 5.36, 17.66], [0.12, 2.68, 17.59], [0.06, 13.76, 18.31], [2.12, 4.09, 18.49], [2.13, 1.56, 18.68], [4.04, 9.24, 6.99], [2.02, 11.62, 7.21], [4.04, 13.69, 8.57], [0.0, 11.04, 8.98], [0.0, 8.27, 9.33], [2.02, 12.48, 9.83], [2.02, 9.77, 9.96], [0.0, 11.95, 11.42], [4.04, 7.4, 11.69], [2.02, 9.58, 13.0], [4.04, 13.73, 13.33], [0.0, 11.03, 13.75], [4.03, 8.3, 14.15], [2.03, 12.49, 14.58], [1.98, 7.74, 15.83], [3.95, 10.14, 16.03], [1.97, 12.24, 17.66], [1.89, 9.56, 17.59], [1.95, 6.89, 18.31], [3.93, 10.97, 18.5], [3.92, 8.43, 18.68], [1.0, 11.67, 31.46], [3.02, 10.54, 30.26], [0.99, 9.41, 28.79], [3.01, 8.28, 27.57], [3.18, 10.53, 24.77], [1.15, 9.4, 23.56], [1.1, 11.7, 22.15], [3.15, 10.65, 20.89], [3.02, 1.35, 31.46], [0.99, 0.22, 30.26], [3.01, 12.85, 28.79], [0.99, 11.72, 27.57], [1.07, 0.22, 24.78], [3.09, 12.86, 23.58], [2.82, 1.42, 22.08], [0.69, 0.18, 20.91], [1.0, 4.79, 31.46], [3.02, 3.66, 30.26], [0.99, 2.53, 28.79], [3.01, 1.4, 27.57], [2.85, 3.65, 24.77], [0.83, 2.52, 23.56], [0.88, 4.82, 22.16], [2.87, 3.77, 20.9], [3.02, 8.23, 31.46], [0.99, 7.1, 30.26], [3.01, 5.97, 28.79], [0.99, 4.84, 27.57], [0.92, 7.09, 24.78], [2.94, 5.98, 23.58], [3.2, 8.3, 22.08], [1.29, 7.06, 20.91]], "largest_force_eV_per_A": 0.014}, "run_times": ["structure search with the learned potential PET-MAD and D3 (74 atoms): 153 s on 16 vCPUs (AMD EPYC).", "r²SCAN+rVV10 relaxation of a slab in our DFT code, 7 runs (32 to 74 atoms): 40 to 422 s each on 16 vCPUs (AMD EPYC, Intel Xeon).", "r²SCAN+rVV10 single point of a slab in our DFT code, 7 runs (32 to 74 atoms): 21 to 230 s each on 16 vCPUs (AMD EPYC, Intel Xeon)."]}